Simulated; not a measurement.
{"formula": "PrNi2Ge2", "space_group": "I4/mmm", "property": "electric field gradients and quadrupole couplings", "method": {"name": "r²SCAN", "program": "our DFT code", "known_error": "In our tests on 74 crystals, 83 quadrupole couplings of various elements lay typically 10% from the measured ones, and within 25% four times in five, though small ones can be far off."}, "notes": ["The gradients are for atoms at rest. Vzz is the tensor's principal value of largest size. A coupling is the size of eQVzz/h, for the isotope's tabulated quadrupole moment Q (Stone, IAEA, INDC(NDS)-0833, 2021).", "The gradient at Ni is less sure than the known error says. In our repeats of gradients over 0.3 × 10²¹ V/m² that passed our other checks, our DFT code's and VASP's sizes differed by over a quarter at 17 of 48 sites of Ni and 12 of 44 of Ir, against 4% of all others.", "In our tests on five metals of lanthanides with 4f in the core, each relaxed in both codes, our DFT code's and VASP's gradients at atoms other than the lanthanide and Pt differed by up to a quarter, and small ones and their asymmetries by more.", "Any hyperfine field from the 4f moments of Pr is left out.", "The remaining notes are on the crystal's structure and ground state.", "Pr is calculated as trivalent, with its 4f electrons held in the core, so their moment and levels are left out. Its PAW file is pslibrary's, regenerated with an added f projector that was set by agreement with VASP."], "caution": "Some of these results are doubtful; see the notes after them.", "values": {"sites": {"Pr": {"Vzz_1e21_V_per_m2": null}, "Ni": {"Vzz_1e21_V_per_m2": 0.52, "asymmetry": 0.0, "isotope": "61Ni", "quadrupole_coupling_size_MHz": 2.03, "highest_NQR_line_MHz": 1.01}, "Ge": {"Vzz_1e21_V_per_m2": 9.28, "asymmetry": 0.0, "Vzz_axis": "along c (towards a neighbouring Ge)", "isotope": "73Ge", "quadrupole_coupling_size_MHz": 44.0, "highest_NQR_line_MHz": 7.33}}}, "structure": {"cell": {"a": 4.138, "c": 9.866}, "sites": [["Pr", "2a", 0, 0, 0], ["Ni", "4d", 0, 0.5, 0.25], ["Ge", "4e", 0, 0, 0.3659]], "relaxed_in": "r²SCAN", "starting_structure": "a measured one from the Crystallography Open Database"}, "ground_state": {"method": "r²SCAN", "program": "our DFT code", "energy_above_hull_meV_per_atom": 0, "magnetic_order_without_4f_moments": "none"}, "notes_on_the_results": {"notes": ["In 10²¹ V/m², Vzz comes out as −1.74 (asymmetry 0.00) at Pr. That isn't given as a value, since the 4f electrons are frozen as a round shell, which leaves out their own gradient.", "By Löwdin's projections, Ge's p orbital along the axis of Vzz holds 0.93 electrons, and the two across it 1.11 each on average. These counts move charge from anions to cations, so they compare only between sites with like neighbours, and to about 0.03 electron. In our tests an imbalance of under 0.2 electron followed the gradient poorly.", "At Ni, a coarser mesh of k-points may change the gradient by up to a quarter, or by 0.04 × 10²¹ V/m² where it is small."]}, "run_times": {"this_property": ["Our DFT code, r²SCAN single point with electric field gradients, 2 runs (5 atoms): 27 s (2,025 k-points) and 58 s (4,800 k-points) on 4 vCPUs (AMD EPYC).", "Our DFT code, r²SCAN single point (5 atoms, 1,125 k-points): 14 s on 4 vCPUs (AMD EPYC).", "Together these used 6.6 vCPU-minutes."]}}